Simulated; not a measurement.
{"formula": "La2Ir3AuGe4", "space_group": "P-4m2", "property": "Mössbauer parameters", "of": {"nucleus": "193Ir"}, "method": {"name": "r²SCAN", "program": "dft", "known_error": "These runs use's own PAW data, which differ from the ground state's."}, "notes": ["Spin–orbit coupling is left out, which can move the gradients at and beside Ir and Au. In our tests it moved some heavy elements' by next to nothing, and Bi's in Bi₂Se₃ by over half."], "structure": {"cell": {"a": 4.368, "c": 10.111}, "sites": [["La", "2g", 0, 0.5, 0.2603], ["Ir", "1a", 0, 0, 0], ["Ir", "2g", 0, 0.5, 0.6216], ["Au", "1b", 0.5, 0.5, 0], ["Ge", "1c", 0.5, 0.5, 0.5], ["Ge", "1d", 0, 0, 0.5], ["Ge", "2g", 0, 0.5, 0.8625]], "relaxed_in": "r²SCAN", "starting_structure": "a calculated one from the Alexandria database"}, "values": {"sites": {"Ir1": {"isomer_shift_mm_per_s": -0.41, "quadrupole_splitting_mm_per_s": -1.47, "Vzz_1e21_V_per_m2": -9.54, "asymmetry": 0, "Vzz_axis": "along c"}, "Ir2": {"isomer_shift_mm_per_s": 0.59, "quadrupole_splitting_mm_per_s": 0.35, "Vzz_1e21_V_per_m2": 2.29, "asymmetry": 0.11, "Vzz_axis": "at right angles to c"}}, "mean_isomer_shift_mm_per_s": 0.26}, "ground_state": {"method": "r²SCAN", "program": "dft", "energy_above_hull_meV_per_atom": 64, "magnetic_order": "none"}, "notes_on_the_results": {"notes": ["The parameters are for atoms at rest. Velocities are for the γ ray of 73 keV. The splitting has the sign of eQVzz, for the ground level's tabulated quadrupole moment Q of +751 mb (Stone, IAEA, INDC(NDS)-0833, 2021). A site's number counts its element's sites in the structure's order.", "By Löwdin's projections in the DFT code, Ir1's d orbitals hold 8.14 electrons, and dxy + dx²−y² − (dxz + dyz)/2 − dz² is −0.13, with z along the axis of Vzz; Ir2's d orbitals hold 8.10 electrons, and dxy + dx²−y² − (dxz + dyz)/2 − dz² is +0.03, with z along the axis of Vzz. These counts move charge from anions to cations, so they compare only between sites with like neighbours, and to about 0.03 electron. A positive imbalance makes Vzz more positive, but uneven p orbitals, which aren't counted, often outweigh it.", "The isomer shift is against Ir metal, from the density at the nucleus by a straight line that is fitted to the measured shifts of 7 sites. So few sites make the known error itself unsure, and five of them are complex ions, which we calculated in salts of our own choice."]}, "run_times": {"this_property": ["r²SCAN single point with electric field gradients (10 atoms, 2,028 k-points): 2.3 min on 4 vCPUs (Intel Xeon).", "r²SCAN single point with electric field gradients on a coarser k-mesh as a check (10 atoms, 968 k-points): 4.2 min on 4 vCPUs (Intel Xeon).", "r²SCAN single point (10 atoms, 486 k-points): 48 s on 4 vCPUs (AMD EPYC).", "Together these used 29 vCPU-minutes."]}}